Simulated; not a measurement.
{"property": "binding of a point defect to a dislocation", "host": "C", "host_structure": "diamond-cubic", "dislocation": "Lomer edge dislocation", "burgers_vector": "1/2⟨110⟩, 2.52 Å long", "line": "⟨110⟩", "glide_plane": "{001}", "form": "5/7 ring (rings as seen along the line)", "defect": "O in place of C", "series": ["Substitutes for C, and its vacancy, at the Lomer edge dislocation in diamond, by defect", "O in place of C at the dislocations of diamond, by dislocation", "Substitutional O at the Lomer edge dislocation in diamond-cubic elements, by host"], "definition": "The defect's energy in the perfect crystal less that at its best place found at the core, each over the same cell without it, so that a positive value means attraction. The defect is defined by the atoms added and removed, and may take any shape. The main value has the Fermi level at the middle of each method's own gap, and on each side the charge that HSE06 makes stable there, among those found. The cores' own bands keep their filling.", "cell": "A periodic cell of 560 atoms, 10.1 Å long along the line, has two straight dislocations of opposite sign. Each lies 12 Å from the nearest other, and the cell was strained to cancel its mean stress, except along the line. One dislocation takes the defect.", "method": "Plane-wave PAW DFT in our DFT code, at 0 K, with no vibrations or spin–orbit coupling. Every run has a cutoff of 330 eV (the middle of its fade, and below the program's default for many elements) and Gaussian smearing of 0.01 eV. r²SCAN relaxed the structures, at its own lattice. The values in HSE06 and a dielectric-dependent r²SCAN hybrid (17.3% exact exchange, which is 1/ε∞ in r²SCAN) are single points on those. Each supercell's energy follows our DFT code's search for lower electronic states, magnetic ones included. The reference is a perfect supercell of 576 atoms with the same length along the line. Forces are under 0.02 eV/Å, at the k-point (¼, ¼, ¼). Charged cells have Kumagai and Oba's correction, with r²SCAN's static permittivity (a mean of 5.8), and the two cells are aligned by the potential at the atoms farthest from the cores. A charge counts only where our own test finds its carriers bound to the defect, and not spread through the cell or along a core. A carrier that only a hybrid's own relaxation would trap is missed.", "search": "At the core the learned potential PET-MAD made 57 relaxations, from unlike sites and from random leaps. At each charge of the main search another learned potential relaxed 36 starts. DFT relaxed 11 structures: the lowest of those and some sites picked for their strain or bonding, and at other charges its own lowest. The perfect crystal was searched likewise, with 11 in DFT.", "known_errors": "This kind of calculation missed its small check against measurements. In Si, r²SCAN binds neutral O 44% and neutral B 90% more strongly than measured, and neutral Au 53% more weakly, though measurements average over sites. A weaker check of sites, mostly against images of nitride alloys, passed with 9 of 10: in eight cases in GaN, AlN and diamond (four from one experiment) r²SCAN puts the solute on the observed side of the core, as its size alone would, and in GaN it picks the dislocation that gathers more Al, but not the one that gathers more Mg. Binding energies in other hosts, and the charge levels, are unchecked. In 15 repeats, a cell with 1.8 times the atoms changed r²SCAN's binding by 0.025 eV (3%) on average, and by up to 0.08 eV (20%) for a charged dopant in GaAs. In 5, a longer line changed it by 0.016 eV (1%) on average. In 29 random cases, two searches from different seeds, one twice as wide and neither with exchanges of atoms, gave main values within 0.05 eV in 25. For a vacancy and an interstitial in SiC they differed by 0.6 and 0.7 eV (19 and 66%). In 6 cases the energy at some charge differed by over 0.1 eV, so the other charges and the levels are less sure. On 67 bindings in 14 semiconductors, r²SCAN in VASP differed by 0.024 eV (2%) on average, and at most by 0.18 eV (43%), for Cu in InP. That leaves out five in which VASP ended in another spin state, and those in which it gave no value. In 58 tests of r²SCAN, PBEsol and RPBE on small cells, these settings gave forces within 0.5% of those at 600 eV with the default cores.", "doubts": ["Some of these results are doubtful; see the notes after them."], "charge": {"at_the_core": 0, "in_the_perfect_crystal": 0}, "binding_energy_eV": {"r²SCAN": 4.18, "HSE06": 4.34, "dielectric-dependent r²SCAN hybrid": 4.36}, "by_charge": {"+2": {"r²SCAN at the core": "2 C at 1.47 Å, 0.0 μB", "r²SCAN in the perfect crystal": "4 C at 1.65–1.70 Å, 0.0 μB, and metastable, as freeing carriers to a band gains 0.11 eV"}, "+1": {"r²SCAN at the core": "2 C at 1.47 Å, 1.0 μB", "r²SCAN in the perfect crystal": "3 C at 1.54–1.55 Å, 1.0 μB", "binding_eV": {"r²SCAN": 3.11, "HSE06": 3.06}}, "0": {"r²SCAN at the core": "2 C at 1.44 Å, 0.0 μB", "r²SCAN in the perfect crystal": "2 C at 1.42 Å, 0.0 μB", "binding_eV": {"r²SCAN": 4.18, "HSE06": 4.34}}, "−1": {"r²SCAN at the core": "2 C at 1.42 Å, 1.0 μB", "r²SCAN in the perfect crystal": "2 C at 1.40 Å, 1.0 μB", "binding_eV": {"r²SCAN": 5.02, "HSE06": 5.14}}, "−2": {"r²SCAN at the core": "2 C at 1.39 Å, 0.0 μB", "r²SCAN in the perfect crystal": "2 C at 1.37 Å, 0.0 μB, and metastable, as freeing carriers to a band gains 0.15 eV"}}, "charge_levels": {"about": "Transitions between the charges that count, in eV above the perfect crystal's valence edge, so with no shallow, hydrogen-like ones. HSE06 has only the charges that r²SCAN makes stable, or nearly so, in or near its gap, at the core or in the crystal. The core's are given only within the window in which the clean core stays neutral, as judged by the clean array's bands and by opening a bond to trap two carriers.", "r²SCAN": {"crystal's_gap": 4.38, "in_the_perfect_crystal": {"+1/0": 1.48, "0/−1": 3.55}, "window": [0.05, 3.5], "at_the_core": {"+1/0": 0.4, "0/−1": 2.7, "−1/−2": 3.4}, "binding_eV_with_the_Fermi_level_at_the_window's_ends": [3.11, 5.08]}, "HSE06": {"crystal's_gap": 5.29, "in_the_perfect_crystal": {"+2/+1": 0.3, "+1/0": 2.06, "0/−1": 4.11, "−1/−2": 5.13}, "window": [0.03, 4.49], "at_the_core": {"+2/+1": 0.34, "+1/0": 0.78, "0/−1": 3.31, "−1/−2": 4.0}, "binding_eV_with_the_Fermi_level_at_the_window's_ends": [3.1, 5.63]}}, "structures_in_r²SCAN": {"about": "Of the main states. Atoms are given in Å from the guest, with z along the line, and at the core y normal to {001}. The crystal's nearest neighbours are 1.54 Å apart. A Löwdin charge depends on its basis, and suits only a comparison of the two places.", "clean_core": {"period_ang": 2.52, "in_5.03_ang_of_line": {"rings_of_3_4_5_or_7_atoms": {"5": 4, "7": 4}, "atoms_without_their_four_usual_neighbours": {}}, "shortest_and_longest_bonds_ang": {"C–C": [1.44, 1.79]}, "least_and_greatest_bond_angle_deg": [98, 129]}, "at_the_core": {"ang_from_the_core's_middle": 1.9, "side": "away from the extra half-plane (stretched)", "clean_site's_Voronoi_volume_percent_over_the_crystal's": 29.4, "clean_site's_neighbours": {"C": 4}, "electron's_potential_energy_at_the_clean_site_over_the_far_atoms'_eV": -0.71, "nearest_atoms": "2 C at 1.44 Å", "ang_off_its_site": 0.32, "host_atoms_that_moved_over_0.3_bonds": 0, "Lowdin_charge_e": -0.31, "moment_added_to_the_cell_muB": 0.0, "atoms": ["O 0.00 0.00 0.00", "C 0.00 -0.72 1.24", "C 0.00 -0.72 -1.24", "C -1.88 1.36 0.00", "C 1.88 1.36 0.00", "C -1.32 -1.61 -1.26", "C -1.32 -1.61 1.26", "C 1.32 -1.61 1.26", "C 1.32 -1.61 -1.26", "C 0.00 0.31 -2.46", "C 0.00 0.31 2.46"]}, "in_the_perfect_crystal": {"nearest_atoms": "2 C at 1.42 Å", "ang_off_its_site": 0.33, "host_atoms_that_moved_over_0.3_bonds": 0, "Lowdin_charge_e": -0.28, "moment_added_to_the_cell_muB": 0.0, "relaxation_volume_from_the_cell's_pressure_ang3": 4.3, "atoms": ["O 0.00 0.00 0.00", "C -1.36 -0.39 0.15", "C 0.82 -0.39 -1.10", "C 1.00 -0.41 1.72", "C 0.14 2.01 0.24", "C 0.12 0.18 -2.32", "C -1.33 -1.90 0.21", "C -2.07 0.18 -1.06", "C 0.86 -1.90 -1.05", "C -2.00 0.19 1.46", "C 2.27 0.19 -1.00", "C 0.88 -1.87 1.51", "C -0.59 2.28 -1.03", "C -0.60 -2.41 -1.05", "C -1.33 -0.33 -2.31"]}}, "notes_on_the_results": {"doubts": ["So whatever happens over about 5 Å from a core may owe more to the cell than to a lone dislocation."]}, "run_times": ["r²SCAN relaxation of the host alone in the dipole's cell, with a search for lower electronic states, in our DFT code (560 atoms): 339 s on 8 vCPUs (AMD EPYC).", "a search of a defect's sites and shapes, with the learned potential PET-MAD, 2 runs (560 to 576 atoms): 335 to 383 s each on 16 vCPUs (AMD EPYC, Intel Xeon).", "r²SCAN relaxation of the defect in the dipole's cell, with a search for lower electronic states, in our DFT code, 11 runs (560 atoms): 14 to 41 s each on one H100.", "relaxations with a learned potential, and not DFT, 10 runs (560 to 576 atoms): 8 to 16 s each on one shared H100.", "HSE06 single point of the defect in the dipole's cell, with a search for lower electronic states, in our DFT code, 5 runs (560 atoms): 22 to 30 s each on one H100.", "HSE06 single point of the host alone in the dipole's cell, with a search for lower electronic states, in our DFT code (560 atoms): 21 s on one H200.", "r²SCAN relaxation of carriers that the clean core traps, in the dipole's cell, with a search for lower electronic states, in our DFT code, 2 runs (560 atoms): 445 to 2,390 s each on 8 vCPUs (AMD EPYC).", "dielectric-dependent r²SCAN hybrid single point of the defect in the dipole's cell, with a search for lower electronic states, in our DFT code (560 atoms): 43 s on one H100.", "dielectric-dependent r²SCAN hybrid single point of the host alone in the dipole's cell, with a search for lower electronic states, in our DFT code (560 atoms): 33 s on one H200.", "r²SCAN relaxation of the host alone in the perfect supercell, with a search for lower electronic states, in our DFT code (576 atoms): 261 s on 8 vCPUs (AMD EPYC).", "r²SCAN relaxation of the defect in the perfect supercell, with a search for lower electronic states, in our DFT code, 8 runs (576 atoms): 416 to 1,785 s each on 8 vCPUs (AMD EPYC).", "r²SCAN relaxation of the defect in the perfect supercell, with a search for lower electronic states, in our DFT code, 3 runs (576 atoms): 32 to 58 s each on one H100.", "HSE06 single point of the defect in the perfect supercell, with a search for lower electronic states, in our DFT code, 4 runs (576 atoms): 23 to 31 s each on one H100.", "HSE06 single point of the host alone in the perfect supercell, with a search for lower electronic states, in our DFT code (576 atoms): 25 s on one H200.", "HSE06 single point of the defect in the perfect supercell, with a search for lower electronic states, in our DFT code (576 atoms): 27 s on one H200.", "dielectric-dependent r²SCAN hybrid single point of the defect in the perfect supercell, with a search for lower electronic states, in our DFT code (576 atoms): 32 s on one H100.", "dielectric-dependent r²SCAN hybrid single point of the host alone in the perfect supercell, with a search for lower electronic states, in our DFT code (576 atoms): 42 s on one H200."]}